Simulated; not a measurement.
{"formula": "Cu2CoGeS4", "space_group": "I-42m", "property": "orbital make-up of the electronic states", "method": {"name": "r²SCAN, with Löwdin's projections of the states", "program": "our DFT code", "known_error": "In our tests on 61 crystals, our DFT code and VASP agreed within 0.05 eV on a centre and 1 point on a share nine times in ten, but another choice of orbitals often changes a share by 10 to 60% of itself, and typically moves a centre by 0.1 eV, or by 0.3 for an early metal's d and 0.7 for a metal's p."}, "notes": ["Our DFT code projects the states on free atoms' orbitals, made orthogonal by Löwdin's method, and our own script averages over energy, so counts and shares are approximate.", "A shell's centre is the mean energy of the middle 80% of its filled states, over all its element's atoms, and its marks are the means around their 10% and 90% points. Its count includes its share of the bonds, so a formally empty shell has one too.", "Energies are from the valence-band top, and states are counted down to −12 eV, or −17 for Ge 4s, Ge 4p and S 3p. A shell may have gaps between its marks, so its centre is a mean and needn't be a level. Weight in a distant band can pull a mark far out, and the centre too.", "The shares of the highest filled and the lowest empty state are means over any states that are degenerate with them. Those within 0.3 eV can differ, since a flatter band nearby can outweigh that state.", "The rest of the states lies in shells that aren't named, such as most elements' outer s, or in no orbital, as between the atoms. Most metals' empty p shells aren't projected on, so their neighbours' counts and shares take in part of that weight.", "The remaining notes are on the crystal's structure and ground state.", "r²SCAN can choose the wrong magnetic order, or give one to a crystal that really has none."], "caution": "The crystal's structure or ground state is in some doubt; see the notes after the results.", "values": {"filled_shells": {"Cu 3d": {"electrons_per_atom": 9.7, "centre_eV": -2.11, "lower_mark_eV": -4.2, "upper_mark_eV": -0.8}, "Co 3d": {"electrons_per_atom": 7.5, "centre_eV": -2.85, "lower_mark_eV": -5.1, "upper_mark_eV": -1.0}, "Ge 4s": {"electrons_per_atom": 1.3, "centre_eV": -10.76, "lower_mark_eV": -15.4, "upper_mark_eV": -5.4}, "Ge 4p": {"electrons_per_atom": 2.2, "centre_eV": null, "lower_mark_eV": null, "upper_mark_eV": -2.3}, "S 3p": {"electrons_per_atom": 4.8, "centre_eV": -4.34, "lower_mark_eV": -6.6, "upper_mark_eV": -1.1}}, "shares_within_0.3_eV_of_the_valence_band_top_percent": {"S 3p": 42, "Cu 3d": 37, "Co 3d": 17, "Ge 4p": 1, "the rest": 3}, "shares_within_0.3_eV_of_the_conduction_band_bottom_percent": {"Co 3d": 63, "S 3p": 17, "Cu 3d": 4, "Ge 4s": 4, "Ge 4p": 3, "the rest": 9}, "shares_of_the_highest_filled_state_percent": {"S 3p": 45, "Cu 3d": 35, "Co 3d": 18, "the rest": 2}, "shares_of_the_lowest_empty_state_percent": {"Co 3d": 70, "S 3p": 10, "Ge 4p": 8, "Cu 3d": 3, "the rest": 9}}, "structure": {"cell": {"a": 5.249, "c": 10.532}, "sites": [["Cu", "4d", 0, 0.5, 0.25], ["Co", "2a", 0, 0, 0], ["Ge", "2b", 0, 0, 0.5], ["S", "8i", 0.2475, 0.2475, 0.3745]], "relaxed_in": "r²SCAN", "starting_structure": "a measured one from the Crystallography Open Database"}, "ground_state": {"method": "r²SCAN", "program": "our DFT code", "energy_above_hull_meV_per_atom": 0, "magnetic_order": "antiferromagnetic"}, "notes_on_the_results": {"notes": ["Part of Ge 4p lies far down, among the s bands, which pull its lower mark down to −14.2 eV, and can pull its centre too, which comes out at −7.22 eV, so neither is given as a value.", "The remaining notes are on the crystal's structure and ground state.", "Without a U, the gap in r²SCAN of a compound with moments on an open d shell can be several times too narrow."]}, "run_times": {"this_property": ["Our DFT code, r²SCAN single point with density of states (16 atoms, 6×6×6 k-mesh, 12×12×12 k-mesh for the density of states, spin-polarised): 4.1 min on 16 vCPUs (AMD EPYC)."]}}